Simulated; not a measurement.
{"formula": "Mo2Se3S", "space_group": "P-6m2", "property": "point defect", "of": {"defect": "Se vacancy", "site": ["Se", "2g", 0, 0, 0.3102]}, "method": {"name": "r²SCAN+rVV10 supercell at one k-point, searched from several starting structures in PBEsol, corrected for its size, and set against HSE06's band edges", "program": "VASP 6.6.1, with our DFT code for the band edges and the permittivity, and pydefect 0.10.1 for the correction", "known_error": "Seven anion vacancies' levels were 0.6 eV from measured ones on average; formation energies were 0.5 eV off for Schottky and Frenkel pairs, nearly all in halides, and a like calculation of neutral oxygen vacancies was 0.8 eV off."}, "caution": "Some of these results are doubtful; see the notes after them.", "structure": {"cell": {"a": 3.27, "c": 25.868}, "sites": [["Mo", "1a", 0, 0, 0], ["Mo", "1b", 0, 0, 0.5], ["Mo", "2h", "1/3", "2/3", 0.2456], ["Se", "2g", 0, 0, 0.1811], ["Se", "2g", 0, 0, 0.3102], ["Se", "2h", "1/3", "2/3", 0.4355], ["S", "2h", "1/3", "2/3", 0.059]], "relaxed_in": "r²SCAN+rVV10", "starting_structure": "a calculated one from the Alexandria database"}, "values": {"host_band_gap_eV": 0.73, "stable_charges": [0], "further_charges_may_be_stable": true, "transition_levels": [], "formation_energy_with_fermi_level_at_valence_band_top_eV": {"0": 1.77}, "formation_energy_with_fermi_level_in_mid_gap_eV": 1.77, "growth_for_these_energies": {"favours_the_defect": "most", "chemical_potentials_from_elements_at_0_K_eV": {"Se": -1.13}, "in_equilibrium_with": ["the phases into which the crystal would decompose, in its place", "elemental Mo", "solid Mo₃Se₄S₂ from our own calculations"]}, "opposite_growth": {"chemical_potentials_from_elements_at_0_K_eV": {"Se": 0.0}, "in_equilibrium_with": ["the phases into which the crystal would decompose, in its place", "elemental Se"], "adds_to_formation_energy_eV": 1.13}}, "ground_state": {"method": "r²SCAN+rVV10", "program": "our DFT code", "energy_above_hull_meV_per_atom": 9, "magnetic_order": "none"}, "notes_on_the_results": {"notes": ["Charges from +2 to 0 were calculated, in a supercell of 108 atoms whose images lie 9.8 Å apart. There, at one mean-value k-point, away from Γ, VASP relaxed seven defect structures with PBEsol, and then, with r²SCAN+rVV10, the best at each charge that the defect held. A relaxation stops, often at its first step in the second functional, once it is predicted to gain under 4 meV more in the first or 8 meV in the second, and that gain is counted. One that runs out of steps may have up to 50 meV left. The size correction (after Kumagai and Oba) uses a static permittivity taken as 6.6 to 16.1 by axis. In our DFT code's perturbation theory with r²SCAN a polar vibration is too near zero in frequency to fix the permittivity, and that vibration is taken as real and very soft. Of three sites it is on the one that is lowest at a charge of +2, by 0.01 and 0.02 eV in PBEsol. Its other charges were started only there, and on another site its levels may differ.", "Aligned by the mean electrostatic potential, HSE06's valence-band top lies 0.23 eV below r²SCAN+rVV10's, and its conduction-band bottom 0.04 eV above r²SCAN+rVV10's, whose gap is 0.46 eV with the supercell's settings. Unless it is said below, a deep level stays put while those edges move, so its depth changes by that edge's shift.", "The defect is neutral at every Fermi level, with no level in the gap.", "At a charge of 0, its 3 nearest Mo (at first 2.52 Å away) move about 0.05 Å inwards.", "These energies put the crystal 9 meV per atom above its competing phases of other formulas, which is within the functional's error, so it is taken as level with them, which narrows the chemical potentials' range or fixes them.", "No run was made at a negative charge, since the search stops where PBEsol shows no level of the defect's own for more electrons, so such a state isn't ruled out.", "The remaining notes are on the crystal's structure and ground state.", "The crystal's relaxation began in space group P3m1 with 12 atoms in the primitive cell, and ended within 0.03 Å of the higher symmetry of space group P-6m2.", "In r²SCAN+rVV10, a gap as narrow as this crystal's is often half the real one, or less."]}, "run_times": {"this_property": ["Our DFT code, r²SCAN single point, 2 runs (12 atoms): 7 s (49 k-points) and 17 s (288 k-points) on 4 vCPUs (AMD EPYC).", "Our DFT code, r²SCAN single point with band energies (12 atoms, 200 k-points, bands at 79 k-points): 16 s on 16 vCPUs (AMD EPYC).", "Our DFT code, r²SCAN single point with band energies, 2 runs (12 atoms): 17 s (162 k-points, bands at 4 k-points) and 21 s (200 k-points, bands at 27 k-points) on 4 vCPUs (AMD EPYC).", "Our DFT code, HSE06 single point with band energies (12 atoms, 128 k-points, bands at 1 k-point): 90 s on 16 vCPUs (AMD EPYC).", "Our DFT code, HSE06 single point (12 atoms, 128 k-points): 58 s on 16 vCPUs (AMD EPYC).", "Our DFT code, r²SCAN DFPT Γ-point phonons, permittivity and Born charges with their ground state (12 atoms, 288 k-points, further k-points of its own for the field's response): 91 s on 16 vCPUs (AMD EPYC).", "pydefect, finite-size charge corrections, 5 runs: 2 to 4 s each on 4 vCPUs, summing to 16 s.", "Its runs, timed or not, include those on the perfect crystal, and any on an element, but not those behind its hull of competing phases."]}}